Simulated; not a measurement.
{"formula": "Au2InSb", "space_group": "Amm2", "property": "plasma frequency and Fermi velocity", "method": {"name": "r²SCAN", "program": "The DFT code and BoltzTraP2 26.3.1", "known_error": "In our tests on 28 metals, its plasma frequencies missed the measured ones by 13% in the median and were mostly too high, most of all in the magnets Fe and FeSn, at 1.7 and 2.6 times the measured."}, "notes": ["BoltzTraP2 interpolated the bands from 375 irreducible k-points. The sums over the Fermi surface are at 300 K, without spin–orbit coupling. The plasma frequency is Drude's, unscreened. All electrons are taken to have one mean free path λ, which isn't calculated. Correlations that make electrons heavier are left out."], "structure": {"cell": {"a": 4.042, "b": 4.009, "c": 10.82}, "sites": [["Au", "2a", 0, 0, 0], ["Au", "2b", 0.5, 0, 0.1969], ["In", "2a", 0, 0, 0.738], ["Sb", "2b", 0.5, 0, 0.4539]], "relaxed_in": "r²SCAN", "starting_structure": "a calculated one from the Alexandria database"}, "values": {"plasma_frequency_eV": 7.32, "rms_fermi_velocity_1e5_m_per_s": 11.1, "resistivity_times_mean_free_path_1e-16_ohm_m2": 10.6, "lowest_plasma_frequency_eV": 6.37, "highest_plasma_frequency_eV": 7.84, "resistivity_times_mean_free_path_along_best_axis_1e-16_ohm_m2": 9.42, "resistivity_times_mean_free_path_along_worst_axis_1e-16_ohm_m2": 13.7}, "ground_state": {"method": "r²SCAN", "program": "dft", "energy_above_hull_meV_per_atom": 57, "magnetic_order": "none"}, "notes_on_the_results": {"notes": ["The plasma frequency is 7.84 eV along b, 7.65 along a and 6.37 along c, with a root mean square of 7.32. On their own k-mesh, these sums have 0.36 states per eV and atom at the Fermi level.", "The resistivity times λ is 9.42 × 10⁻¹⁶ Ω m² along b, 9.66 along a and 13.7 along c, with a harmonic mean of 10.6.", "The remaining notes are on the crystal's structure and ground state.", "The crystal lies 57 meV per atom above another structure of this formula, one built by analogy with a form of Pt₂InSb, in space group P-6m2."]}, "run_times": {"this_property": ["r²SCAN single point with band energies, 3 runs (4 atoms, 480 k-points): from 33 s (bands at 156 k-points) to 43 s (bands at 320 k-points) on 4 vCPUs (Intel Xeon), summing to 2.0 min.", "BoltzTraP2, band interpolation and Boltzmann transport, 2 runs (4 atoms, 4 bands): 8 s (156 irreducible k-points) and 11 s (375 irreducible k-points) on 4 vCPUs (AMD EPYC).", "Together these used 9.2 vCPU-minutes."]}}